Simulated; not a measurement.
{"formula": "YOCl", "space_group": "P4/nmm", "property": "lattice thermal conductivity", "of": {"temperature_K": 600}, "method": {"name": "the phonons' Boltzmann equation with three-phonon, four-phonon and isotope scattering, and wave-like tunnelling between branches, on forces from r²SCAN", "program": "The DFT code, phono3py 4.13 and FourPhonon 1.3, with our own scripts for the force constants", "known_error": "In our test of r²SCAN near 300 K on 7 crystals with such strongly damped phonons, it was typically a factor of 1.4 from the measured value, and mostly too low."}, "notes": ["The conductivity is a mean over directions, for the perfect lattice as it is at 0 K, whether or not that survives to this temperature.", "The force constants were fitted to the forces in 108 randomly displaced supercells, with Born charges found by perturbation theory with r²SCAN.", "The strongest bonds set the cubic forces' share, which says little of a loosely held atom.", "The carriers' medians are weighted by the heat that each mode carries, and that of the free path needn't be the product of the other two. These medians follow whichever modes still carry the heat, so more scattering can raise them.", "The carriers' speed along a direction is only its part that way, and the figures that name no direction are of the mean.", "Branches are counted from the lowest at each wavevector.", "The phonons' mesh has 2,025 wavevectors, and a listed mode's share of the heat is that of all its equivalent wavevectors together. The modes nearest Γ also stand for the longer waves that the mesh misses, so their shares, and those of the lowest frequencies, depend on the mesh. The four-phonon rates are sampled at random, so the lifetime and share of a mode that is scattered mostly that way can be far off.", "Tunnelling between branches is in the conductivity, and is left out of the shares of the heat and of the medians.", "Wavevectors q are in the reciprocal axes of the conventional cell.", "The remaining notes are on the crystal's structure and ground state.", "A real form can lie above another if it is made at high pressure or temperature. DFT can also misrank two forms, as r²SCAN puts rutile above anatase, and hcp Co above bcc.", "The gap in r²SCAN is typically 20 to 30% too narrow, by our tests."], "caution": "Some of these results are doubtful; see the notes after them.", "structure": {"origin_choice": 2, "cell": {"a": 3.888, "c": 6.717}, "sites": [["Y", "2c", 0.25, 0.25, 0.166], ["O", "2a", 0.75, 0.25, 0], ["Cl", "2c", 0.25, 0.25, 0.6305]], "relaxed_in": "r²SCAN", "starting_structure": "a measured one from the Crystallography Open Database"}, "values": {"conductivity_W_per_m_K": 2.7, "conductivity_by_axis_W_per_m_K": {"a": 3.6, "b": 3.6, "c": 0.89}, "isotopically_pure_conductivity_W_per_m_K": 2.7, "conductivity_in_100_nm_grains_W_per_m_K": 2.4, "conductivity_by_axis_within_one_100_nm_grain_W_per_m_K": {"a": 3.2, "b": 3.2, "c": 0.82}, "frequency_below_which_heat_is_carried_in_100_nm_grains_cm-1": {"50%": 123, "90%": 454}, "percent_of_heat_by_the_lowest_three_branches_in_100_nm_grains": 48, "lattice_thermal_diffusivity_mm2_per_s": 1.1, "isochoric_heat_capacity_MJ_per_m3_K": 2.35, "heat_carriers": {"median_free_path_nm": 2.4, "median_speed_km_per_s": 3.2, "median_lifetime_ps": 0.87, "percent_of_heat_capacity_that_carries_half_the_heat": 6.5}, "heat_carriers_along_the_best_direction": {"median_speed_km_per_s": 2.6, "median_lifetime_ps": 0.85, "percent_of_heat_capacity_that_carries_half_the_heat": 4.3}, "heat_carriers_along_the_worst_direction": {"median_speed_km_per_s": 1.8, "median_lifetime_ps": 1.0, "percent_of_heat_capacity_that_carries_half_the_heat": 1.4}, "frequency_below_which_heat_is_carried_cm-1": {"50%": 106, "90%": 449}, "percent_of_heat_by_frequency_cm-1": {"0 to 50": 24, "50 to 100": 24, "100 to 150": 14, "150 to 200": 9, "200 to 250": 3, "250 to 300": 0, "300 to 350": 0, "350 to 400": 5, "400 to 450": 11, "450 to 500": 5, "over 500": 4}, "percent_of_heat_by_branch": {"1": 15, "2": 21, "3": 17, "4": 4, "5": 4, "6": 2, "7 to 18": 37}, "modes_that_carry_the_most_heat": [{"branch": 3, "at": "q = (1/15, 0, 0)", "equivalent_wavevectors": 4, "frequency_cm-1": 34, "speed_km_per_s": 5.9, "lifetime_ps": 20, "percent_of_heat": 4.4}, {"branch": 2, "at": "q = (1/15, 1/15, 0)", "equivalent_wavevectors": 4, "frequency_cm-1": 29, "speed_km_per_s": 3.6, "lifetime_ps": 30, "percent_of_heat": 2.0}, {"branch": 2, "at": "q = (1/15, 0, 0)", "equivalent_wavevectors": 4, "frequency_cm-1": 22, "speed_km_per_s": 3.8, "lifetime_ps": 20, "percent_of_heat": 1.8}, {"branch": 3, "at": "q = (1/15, 0, 1/9)", "equivalent_wavevectors": 8, "frequency_cm-1": 41, "speed_km_per_s": 5.4, "lifetime_ps": 5.7, "percent_of_heat": 1.7}, {"branch": 2, "at": "q = (1/15, 0, 1/9)", "equivalent_wavevectors": 8, "frequency_cm-1": 27, "speed_km_per_s": 3.5, "lifetime_ps": 9.6, "percent_of_heat": 1.2}, {"branch": 2, "at": "q = (2/15, 1/15, 1/9)", "equivalent_wavevectors": 16, "frequency_cm-1": 49, "speed_km_per_s": 3.5, "lifetime_ps": 6.3, "percent_of_heat": 1.2}, {"branch": 2, "at": "q = (1/15, 1/15, 1/9)", "equivalent_wavevectors": 8, "frequency_cm-1": 32, "speed_km_per_s": 3.4, "lifetime_ps": 11, "percent_of_heat": 1.1}, {"branch": 3, "at": "q = (1/15, 1/15, 0)", "equivalent_wavevectors": 4, "frequency_cm-1": 49, "speed_km_per_s": 5.7, "lifetime_ps": 6.7, "percent_of_heat": 1.1}], "heat_capacity_weighted_anharmonic_linewidth_percent_of_frequency": 5.6, "cubic_forces_at_classical_thermal_displacements_percent_of_harmonic": 18, "four_phonon_percent_of_heat_carrying_phonons_scattering": 19, "tunnelling_percent_of_conductivity": 10}, "ground_state": {"method": "r²SCAN", "program": "dft", "energy_above_hull_meV_per_atom": 17, "magnetic_order": "none"}, "notes_on_the_results": {"notes": ["The conductivity would be 24% higher without four-phonon scattering, and 1% lower in the relaxation-time approximation.", "Our own correction for the longest sound waves, which phono3py's mesh samples poorly, gives 6% of the conductivity.", "The grains' walls are taken to scatter every phonon. The conductivity in grains includes 0.26 W/(m K) of tunnelling, which was calculated again with the walls' scattering added to the modes' widths. The values by axis within one grain include tunnelling.", "Tunnelling isn't calculated again for the mean values without four-phonon scattering and with one isotope of each element, but is held at 0.26 W/(m K).", "By the fitted force constants, the lowest optical mode at Γ is 100 cm⁻¹, moving the atoms mostly perpendicular to c, with 74% of its kinetic energy on Cl and 24% on Y; and the lowest mode of the waves that double the cell, at Z, is 46 cm⁻¹, moving the atoms mostly perpendicular to c, with 86% of its kinetic energy on Y and 13% on O. A mode can be low because its atoms are heavy, so these shares needn't show which atom is held most loosely.", "At 600 K its phonons are strongly damped. Heat then also shifts their frequencies, which is left out, and can change the value by a third or more.", "A separate calculation of its harmonic spectrum, by frozen waves, found no imaginary mode at its own wavevectors.", "The remaining notes are on the crystal's structure and ground state.", "The crystal lies 17 meV per atom above another structure of this formula, one from the Materials Project in space group R-3m."]}, "run_times": {"this_property": ["Drawing of randomly displaced supercells: 1 s on 4 vCPUs (AMD EPYC).", "r²SCAN single point, 112 runs: from 5 s (18 atoms, 8 k-points) to 15 s (30 atoms, 8 k-points) on 4 vCPUs (AMD EPYC), summing to 19 min.", "r²SCAN DFPT permittivity and Born charges with their ground state (6 atoms, 100 k-points, further k-points of its own for the field's response): 13 s on 4 vCPUs (AMD EPYC).", "phono3py and FourPhonon, phonon Boltzmann transport with three-phonon scattering and randomly sampled four-phonon processes, after a fit of force constants to given forces (6 atoms, 2,025 three-phonon q-points): 3.8 min on 16 vCPUs (AMD EPYC).", "Together these used 2.3 vCPU-hours."]}}